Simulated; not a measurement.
{"formula": "Ca3In2As4", "space_group": "Pnnm", "property": "point defect", "of": {"defect": "In on As's site", "site": ["As", "4g", 0.2289, 0.827, 0]}, "method": {"name": "HSE06 supercell at one k-point, with the atoms held where r²SCAN+rVV10 left them after a search in PBEsol, and corrected for its size", "program": "VASP 6.6.1, with our DFT code for the band gap and the permittivities, our DFT code for the step to the valence-band top, and pydefect 0.10.1 for the correction", "known_error": "This sort of defect wasn't checked systematically, but donors' levels deeper than 0.1 eV were 0.3 eV from measured ones on average, and anion vacancies' 0.5 eV. Any check of this hybrid's levels against measurement, here or in the notes, used r²SCAN's step from the supercell's highest filled level to the valence-band top. None was repeated with the hybrid's own step, which is used here. That step is calculated in our DFT code, and is taken to be the same in VASP."}, "notes": ["Charges from +2 to −2 were calculated, in a supercell of 72 atoms whose images lie 10.9 Å apart. There, at one mean-value k-point, away from Γ, VASP relaxed 16 defect structures with PBEsol, and then, with r²SCAN+rVV10, the best at each charge that the defect held. A relaxation stops, often at its first step in the second functional, once it is predicted to gain under 4 meV more in the first or 8 meV in the second, and that gain is counted. One that runs out of steps may have up to 50 meV left. The size correction (after Kumagai and Oba) uses a static permittivity of 16 to 24 by axis. Of two sites it is on the one that is lowest at a charge of −2, by 0.90 eV in PBEsol. Its other charges were started only there, and on another site its levels may differ.", "Only the nearest neighbours are listed, so longer bonds may be left out."], "caution": "The crystal's structure or ground state is in some doubt; see the notes after the results.", "values": {"host_band_gap_eV": 0.88, "stable_charges": [0, -1], "transition_levels": [{"charges": "0/-1", "above_valence_band_eV": 0.53, "below_conduction_band_eV": 0.35}]}, "structure": {"cell": {"a": 6.606, "b": 16.095, "c": 4.314}, "sites": [["Ca", "2a", 0, 0, 0], ["Ca", "4g", 0.2779, 0.1954, 0], ["In", "4g", 0.14, 0.4117, 0], ["As", "4g", 0.2289, 0.827, 0], ["As", "4g", 0.2576, 0.5708, 0]], "relaxed_in": "r²SCAN+rVV10", "starting_structure": "a calculated one from the Materials Project"}, "ground_state": {"method": "r²SCAN+rVV10", "program": "our DFT code", "energy_above_hull_meV_per_atom": 0, "magnetic_order": "none"}, "notes_on_the_results": {"notes": ["VASP then ran HSE06 on four of the defect's structures and on the perfect cell, with the atoms held. Those are the states that were stable in r²SCAN or might become so, and the hybrid hasn't tested any other charge. The valence-band top is the perfect cell's highest level, moved by HSE06's own step from its k-point to the true top, and the gap of 0.9 eV is HSE06's by our DFT code. The step from the perfect cell's highest filled level to the valence-band top is 0.35 eV, by two HSE06 runs in our DFT code on r²SCAN+rVV10's structures: the perfect supercell at its one k-point, and the crystal's own cell on a k-mesh. Having only one k-point shifts that level, usually downwards through the exact exchange, and counting the step from it cancels that error.", "As the Fermi level rises through the gap, the defect's charge goes from 0 to −1. (0/−1) lies 0.53 eV above the valence-band top and 0.35 eV below the conduction-band bottom. No positive state was found to be stable in the gap (though the crossing (+1/0) lies only 0.05 eV inside the valence band).", "Counting from the valence-band top, the study from r²SCAN+rVV10's energies, in the same gap, has (0/−1) at 0.46 eV.", "At a charge of −1, with one unpaired electron and 46% of the atoms' spin on one In, it has 2 In at 2.78 Å and 5 Ca at 3.03 to 3.48 Å, where As had 2 In at 2.69 Å and 5 Ca at 3.02 to 3.37 Å. At a charge of 0, it has 2 In at 2.79 Å and 5 Ca at 3.09 to 3.70 Å, where As had 2 In at 2.69 Å and 5 Ca at 3.02 to 3.37 Å, and lies 0.3 Å off the site.", "The remaining notes are on the crystal's structure and ground state.", "Learned potentials relaxed some other structures of this formula and put them higher, and DFT didn't calculate them, so one may still be lower.", "At its size, the gap in r²SCAN+rVV10 is typically 20 to 40% too narrow, by our tests, and can be under half the real one."]}, "run_times": {"this_property": ["Our DFT code, r²SCAN single point, 2 runs (18 atoms): 15 s (24 k-points) and 22 s (84 k-points) on 4 vCPUs (AMD EPYC).", "Our DFT code, r²SCAN single point with band energies (18 atoms, 48 k-points, bands at 90 k-points): 24 s on 16 vCPUs (AMD EPYC).", "Our DFT code, r²SCAN single point with band energies (18 atoms, 48 k-points, bands at 4 k-points): 20 s on 4 vCPUs (AMD EPYC).", "Our DFT code, HSE06 single point with band energies (18 atoms, 32 k-points, bands at 1 k-point): 1.9 min on 32 vCPUs (Intel Xeon).", "Our DFT code, r²SCAN single point with band energies (18 atoms, 64 k-points, bands at 4 k-points): 21 s on 4 vCPUs (AMD EPYC).", "Our DFT code, r²SCAN DFPT Γ-point phonons, permittivity and Born charges with their ground state (18 atoms, 84 k-points, further k-points of its own for the field's response): 8.8 min on 16 vCPUs (Intel Xeon).", "pydefect, finite-size charge corrections, 19 runs: 2 to 3 s each on 4 vCPUs, summing to 49 s.", "Our DFT code, HSE06 single point of the perfect supercell for the step to the valence-band top (72 atoms, 1 k-point): 40 s on 16 vCPUs (Intel Xeon).", "Our DFT code, HSE06 single point with band edges for the step to the valence-band top (18 atoms, 48 k-points): 41 s on 16 vCPUs (Intel Xeon).", "Its runs, timed or not, include those on the perfect crystal, and the semilocal search for the defect's structures."]}}